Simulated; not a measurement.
{"formula": "Bi2Ge3O9", "space_group": "P6_3/m", "property": "relaxed structure and ground state", "method": {"name": "vdW-DF2", "program": "VASP 6.6.1", "in_general": "The crystal is relaxed with density functional theory in VASP, a plane-wave PAW code, using vdW-DF2, a nonlocal van der Waals functional, with spin. DFT starts from a learned potential's guess (PET-MAD or PET-OMat) where that lies near the starting structure, and from the starting structure too where the guess goes far. A few collinear magnetic orders are tried wherever a moment survives, and the relaxation keeps the starting symmetry unless such an order lowers it. All this is at 0 K, for perfectly ordered crystals, without zero-point energy, spin–orbit coupling or a Hubbard U. VASP gives the energies, forces and stresses, and our own optimiser moves the atoms and the cell, with the stress corrected for the finite cutoff.", "caveats": ["Spin–orbit coupling, which is left out, may narrow this gap. In our tests on 266 insulators with bismuth, pooled over methods from PBE and r²SCAN to hybrids and G₀W₀, it took 0.45 eV off the gap in the median, and up to 1.7."]}, "structure": {"cell": {"a": 7.177, "c": 10.298}, "sites": [["Bi", "4f", "1/3", "2/3", 0.0223], ["Ge", "6h", 0.2902, 0.0703, 0.25], ["O", "6h", 0.0635, 0.7942, 0.25], ["O", "12i", 0.0711, 0.6458, 0.604]], "relaxed_in": "vdW-DF2", "starting_structure": "a measured one from the Crystallography Open Database", "before_relaxation": {"space_group": "P6_3/m", "cell": {"a": 7.006, "c": 9.786}, "sites": [["Bi", "4f", "1/3", "2/3", 0.0264], ["Ge", "6h", 0.2917, 0.0778, 0.25], ["O", "6h", 0.07, 0.803, 0.25], ["O", "12i", 0.082, 0.651, 0.605]]}}, "values": {"volume_Å3_per_atom": 16.41, "density_g_per_cm3": 5.64, "formation_energy_eV_per_atom": -1.608, "band_gap_eV": 2.7, "least_direct_gap_eV": 2.7, "magnetic_order": "none"}, "measured": ["Measured at an unlisted temperature: a = 7.006 Å and c = 9.786 Å (Zeitschrift für Kristallographie, 1979; COD 9008278). The relaxed volume is 10.4% larger. In the measured cell, the relaxed fractional coordinates put every atom within 0.07 Å of its measured place."], "notes_on_the_results": {"notes": ["Relaxed Bi₂Ge₃O₉: space group P6_3/m, 28 atoms in the primitive cell, 16.41 Å³ per atom, 5.64 g/cm³", "Neighbours: Bi has 6 O (3 at 2.23 and 3 at 2.77 Å) [BiO₃ trigonal pyramid]. Ge has 4 O (2 at 1.79, 1 at 1.81 and 1 at 1.83 Å) [GeO₄ tetrahedron, angles 101 to 115°]. O1 has 2 Ge at 1.81 and 1.83 Å (127° apart). O2 has 1 Ge at 1.79 Å and 2 Bi at 2.23 and 2.77 Å. The shortest Ge–Ge distance is 3.26 Å and Bi–Ge 3.69 Å.", "The strongest bonds, judged by their lengths, form layers, and the shortest contact between those is Bi–O at 2.77 Å. The longer bonds between the layers would make it count as three-dimensional if all were about 0.1 Å shorter, so calling it layered says little about how firmly the layers hold.", "Formation energy: −1.608 eV per atom, from rhombohedral Bi (space group R-3m), Ge (space group Fd-3m) and O₂ molecules.", "Magnetism: no moments survive from a start with parallel spins.", "Band gap (vdW-DF2): 2.70 eV, direct, at Γ. Spin–orbit coupling, which is left out, may narrow this gap. In our tests on 266 insulators with bismuth, pooled over methods from PBE and r²SCAN to hybrids and G₀W₀, it took 0.45 eV off the gap in the median, and up to 1.7."]}, "run_times": {"this_calculation": ["VASP, vdW-DF2 single point (28 atoms, 18 k-points, spin-polarised, light settings): 6.1 min on 32 vCPUs (AMD EPYC).", "The learned potential PET-OMat, finite-difference Hessian to precondition DFT's relaxation, 2 runs (28 atoms): 10 to 12 s each on 4 vCPUs (Intel Xeon).", "VASP, vdW-DF2 relaxation, 2 runs (28 atoms): 6.8 min (18 k-points, 4 steps) and 21 min (75 k-points, 7 steps) on 32 vCPUs.", "VASP, vdW-DF2 single point with band energies (28 atoms, 48 k-points, bands at 27 k-points): 4.2 min on 32 vCPUs (AMD EPYC).", "Together these used 20 vCPU-hours."]}}